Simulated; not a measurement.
{"formula": "KOsF6", "space_group": "R-3", "property": "magnetic ordering temperature, exchange couplings and magnons", "method": {"name": "r²SCAN fit to collinear orders' energies, with a classical Monte Carlo", "program": "The DFT code and UppASD 6.0.2", "known_error": "On insulators in our tests, it came within a quarter of the measured ordering temperature for 8 of 17, and was mostly too high."}, "notes": ["The couplings are from the energies of collinear orders, with the relaxed crystal held. 16 runs were made, in cells of up to 32 atoms. The k-meshes have 24 to 50 points.", "The magnons are from linear spin-wave theory without anisotropy.", "The Curie–Weiss temperature is much rougher than an ordering temperature, and can have the wrong sign where couplings compete.", "A coupling's neighbours are the number of such pairs that an atom of its first site has, on average.", "With the same couplings, quantum spins S would have mean-field and Curie–Weiss temperatures (S + 1)/S times as large as these classical ones.", "The values leave out spin–orbit coupling.", "The remaining notes are on the crystal's structure and ground state.", "With spin–orbit coupling a gap in r²SCAN is usually too narrow, so it needn't be nearer the real one than the gap without.", "The magnetic orders were compared without spin–orbit coupling, which is strong on Os, and can change which is lowest.", "r²SCAN can choose the wrong magnetic order, or give one to a crystal that really has none."], "caution": "The crystal's structure or ground state is in some doubt; see the notes after the results.", "structure": {"cell": {"a": 7.423, "c": 7.359}, "sites": [["K", "3a", 0, 0, 0], ["Os", "3b", 0, 0, 0.5], ["F", "18f", 0.0627, 0.2284, 0.6529]], "relaxed_in": "r²SCAN", "starting_structure": "a measured one from the Crystallography Open Database"}, "values": {"neel_temperature_K": 3.2, "mean_field_temperature_K": 4.4, "curie_weiss_temperature_K": -4.3, "model_keeps_the_order": true, "magnon_bandwidth_meV": 0.79, "fastest_magnon_speed_km_per_s": 0.35, "mean_spins_with_what_they_induce_μB": {"Os": 3.0}, "chief_couplings": [{"pair": "Os–Os", "distance_Å": 4.94, "neighbours": 6, "spins": "opposed", "J_meV": -0.19}, {"pair": "Os–Os", "distance_Å": 6.51, "neighbours": 6, "spins": "parallel", "J_meV": 0.0}, {"pair": "Os–Os", "distance_Å": 7.36, "neighbours": 2, "spins": "opposed", "J_meV": 0.0}, {"pair": "Os–Os", "distance_Å": 7.42, "neighbours": 6, "spins": "parallel", "J_meV": 0.0}, {"pair": "Os–Os", "distance_Å": 8.92, "neighbours": 6, "spins": "opposed", "J_meV": 0.0}]}, "ground_state": {"method": "r²SCAN", "program": "dft", "energy_above_hull_meV_per_atom": 0, "magnetic_order": "antiferromagnetic"}, "notes_on_the_results": {"notes": ["They are fitted to E = −Σ J e·e over pairs of unit vectors, so a positive J favours parallel spins. There are 5 couplings, out to 8.9 Å, which take in those of longer bonds. The fit misses the energies by 0.00 meV per spin, where those energies span 1.1 meV per spin.", "All of one atom's couplings add up to: Os +1.15 meV. In such a sum each counts as positive where it favours this order. In the model, parallel spins lie 1.1 meV per spin above this order, with the structure held.", "In the model this order is stable against every small turn, so no spiral, canting or other order lies lower.", "The remaining notes are on the crystal's structure and ground state.", "Without a U, the gap in r²SCAN of a compound with moments on an open d shell can be several times too narrow."]}, "run_times": {"this_property": ["r²SCAN single point, 4 runs (16 atoms, spin-polarised): from 8 s (50 k-points) to 16 s (40 k-points) on 4 vCPUs (AMD EPYC), summing to 46 s.", "r²SCAN single point, 12 runs (spin-polarised): from 7 s (32 atoms, 25 k-points) to 15 s (32 atoms, 36 k-points) on 16 vCPUs (AMD EPYC), summing to 2.1 min.", "UppASD, classical Heisenberg Monte Carlo temperature scan with the model's ground state and spin waves (2 spins and 26 couplings per cell, supercells of some thousands of spins): 26 s on 16 vCPUs (AMD EPYC).", "Together these used 43 vCPU-minutes."]}}